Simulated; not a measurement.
{"material": "amorphous SiO₂/largely crystalline HfO₂ with an oxide layer of 75% Sn and 25% La", "family": "dipole layers between amorphous silica and largely crystalline hafnia", "design": {"dopant": "Sn", "codopant": "La", "share": 25}, "added_cations_1e14_per_cm2": {"La": 1.81, "Sn": 5.44}, "method": "Learned potentials made this structure. NEP89 quenched the two films, and PET-MAD relaxed them, and then, with every mass set to 25 u, melted the middle of the stack at 5000 K, held it at 3200 K for 4.5 ps, cooled it to 1400 K in 9 ps and then to 100 K, and relaxed it. r²SCAN at 500 eV (PAW, Γ point, dipole correction) then relaxed it for up to 12 steps, towards 0.12 eV/Å. Atoms tagged 0 stayed where the potentials put them, and those tagged 2 moved as one body. The undoped stacks' and crystalline oxides' values were calculated beforehand in the DFT code, with the same PAW files. A threshold shift is the vacuum step of a blank, which is the same stack with a layer of HfO₂, less this stack's.", "check_against_measurements": "This method missed its check: for six elements, differences between mean shifts were 0.32 V off, where 0.25 was allowed and predicting no change gives 0.44. That supports a large change's direction, and not its size. The other quantities are unchecked. No measured shift was compared for Sn.", "limits": "There is no silicon channel, gate metal or fixed charge, and the layer was put at the interface by hand. The potentials have no explicit long-range electrostatics. PET-MAD's energies favour large dipoles more than r²SCAN's do, so it probably exaggerates differences between layers. The slab's free faces can set its gap. The melt's height is fixed by an assumed volume for each oxide, which the added thickness mostly repeats.", "note": "This is one small glass. Its step scatters from glass to glass by 0.6 to 1.2 V, depending on the layer, so only the mean of many is a prediction. A state's shares are as the DFT code divides it among the atoms, and another division would give other shares.", "zero_of_the_shifts": "The blank only adds HfO₂ to HfO₂, which should shift nothing, yet its vacuum step lies 0.26 ± 0.05 V from that of the stack with no layer, for an unknown cause. So the zero of these shifts is unsure by about that much, and those from the blank were mostly more negative than the measured ones. This layer's mean shift is negative from the blank and positive from the stack with no layer, so the calculation doesn't show which way it moves a threshold.", "threshold_shift_of_all_cells_V": {"mean": -0.218, "standard_error": 0.074, "cells": 124, "mean_from_the_stack_with_no_layer": 0.048}, "r2SCAN": {"vacuum_step_hafnia_less_silica_eV": -1.024, "slab_gap_eV": 2.403, "highest_filled_state_shares": {"O": 0.95, "Si": 0.0, "Hf": 0.05, "La": 0.0, "Sn": 0.0}, "lowest_empty_state_shares": {"O": 0.59, "Si": 0.01, "Hf": 0.01, "La": 0.01, "Sn": 0.37}, "threshold_shift_V": -0.672, "largest_force_left_eV_per_angstrom": 0.36, "dopants": {"La": {"effective_coordination_number": 5.3, "oxygen_bond_angstrom": 2.487, "share_of_its_oxygens_on_Si": 0.3, "share_of_its_oxygens_on_Hf": 0.5}, "Sn": {"effective_coordination_number": 4.79, "oxygen_bond_angstrom": 2.011, "share_of_its_oxygens_on_Si": 0.23, "share_of_its_oxygens_on_Hf": 0.59}}, "Si_O_Si_bridges": 40, "oxygens_on_one_Si": 16, "O_O_bonds": 0}, "structure_from_the_learned_potentials": {"cell_angstrom": [10.5, 10.5, 29.0], "elements": "O O O O O Si Si O O O O O O O Si O O Si O O O Si Si Si Si O O Si O O O Si O Si O O O O O O O Si O O O Si O Si O O Si Si O O Si O Si O O Si Si O O O Si O Si O O Si O Si O O O O Hf Hf O Hf Hf O O O O O O O O Hf O O Hf Hf O Hf O Hf Hf O O O Hf O Hf Hf O Hf O Hf O O O O Hf O Hf Hf O Hf O Hf O Hf O O O O O O O O O O O O O O O Hf Hf Hf O O La O O Sn O O O Sn O O O O O Sn O O O Sn Sn O Sn O La", "tags": "00010000110000011110000101110100111110010010011010111110110100111001111021121221221111122221212221111121122211212212122211121112221211222121211211111111111111111111111", "positions_angstrom": [[8.595, 2.858, 5.041], [7.49, 2.323, 7.352], [4.572, 2.184, 7.636], [2.038, 6.763, 11.725], [8.938, 7.068, 8.293], [7.246, 3.088, 5.942], [4.482, 1.883, 6.047], [7.182, 4.684, 6.225], [5.922, 3.824, 13.848], [4.983, 0.065, 9.372], [0.291, 10.341, 7.706], [3.583, 8.041, 5.59], [9.866, 8.601, 6.0], [5.073, 6.066, 6.154], [10.054, 2.414, 5.644], [10.315, 4.81, 11.394], [10.418, 2.025, 11.919], [3.974, 3.938, 10.956], [2.803, 3.496, 11.953], [5.875, 2.416, 5.363], [7.478, 7.368, 6.191], [3.532, 6.531, 6.194], [8.811, 2.454, 8.274], [2.531, 8.334, 11.795], [6.568, 6.095, 6.728], [8.852, 3.591, 9.427], [4.712, 2.641, 10.265], [6.503, 4.704, 12.57], [2.935, 6.519, 7.714], [3.401, 4.822, 9.726], [10.207, 0.818, 5.306], [3.209, 9.513, 6.177], [3.22, 4.047, 15.882], [10.221, 8.909, 11.494], [1.202, 9.239, 12.098], [5.406, 0.153, 14.346], [8.933, 1.115, 9.168], [2.65, 5.409, 5.38], [6.499, 6.269, 8.349], [5.224, 4.82, 11.587], [4.184, 0.282, 5.802], [2.167, 3.931, 5.921], [1.058, 5.902, 9.435], [8.343, 9.506, 7.818], [10.048, 2.59, 7.254], [7.636, 6.909, 9.361], [7.002, 6.157, 13.166], [9.527, 10.202, 8.716], [8.044, 5.783, 10.426], [0.786, 3.398, 5.217], [1.63, 4.252, 15.76], [1.405, 9.174, 19.294], [10.092, 9.488, 10.018], [2.794, 0.936, 9.319], [0.668, 6.15, 10.992], [2.064, 4.099, 7.555], [4.322, 1.589, 9.126], [3.681, 8.724, 12.895], [1.741, 9.798, 5.582], [8.82, 4.435, 10.799], [8.673, 8.107, 7.024], [3.147, 9.31, 7.779], [10.086, 7.317, 11.333], [9.086, 9.537, 12.479], [3.445, 9.914, 9.228], [3.262, 2.797, 5.516], [2.335, 5.307, 8.626], [7.144, 8.146, 10.293], [3.133, 8.802, 10.352], [7.452, 6.787, 14.641], [7.81, 3.882, 11.99], [0.245, 10.005, 6.116], [3.961, 2.648, 23.892], [5.19, 2.65, 20.288], [2.839, 2.367, 19.368], [1.52, 2.647, 23.952], [9.101, 0.897, 19.638], [2.669, 4.396, 23.527], [9.169, 7.896, 21.938], [5.101, 4.553, 15.964], [0.08, 6.146, 22.428], [9.21, 9.652, 23.888], [7.663, 6.04, 20.2], [4.806, 6.097, 20.246], [2.191, 4.746, 19.142], [5.031, 9.586, 20.335], [0.012, 1.25, 18.16], [9.209, 2.651, 23.891], [6.768, 2.649, 23.945], [2.668, 0.896, 23.526], [6.449, 0.899, 22.127], [1.569, 8.43, 15.208], [7.915, 4.398, 23.519], [4.047, 4.251, 19.754], [1.519, 9.645, 23.951], [0.082, 2.648, 22.422], [9.172, 0.905, 21.934], [1.083, 2.945, 18.689], [4.149, 0.843, 19.76], [7.661, 4.374, 18.05], [5.063, 4.128, 17.997], [1.144, 4.125, 14.231], [2.668, 7.895, 23.528], [8.116, 9.701, 19.424], [1.072, 6.319, 18.7], [5.33, 6.149, 22.418], [6.444, 4.399, 22.128], [7.916, 7.898, 23.52], [10.412, 6.055, 20.278], [9.681, 1.564, 16.245], [3.921, 0.899, 21.94], [2.901, 1.273, 13.693], [6.768, 6.149, 23.944], [3.962, 9.651, 23.898], [7.819, 7.738, 19.264], [3.92, 7.902, 21.941], [4.189, 7.868, 19.622], [7.918, 0.899, 23.518], [1.197, 0.898, 22.136], [0.084, 9.646, 22.421], [9.361, 9.829, 16.209], [8.835, 4.495, 19.894], [5.412, 0.936, 18.21], [5.331, 2.648, 22.419], [9.074, 6.756, 15.063], [5.983, 2.631, 16.067], [10.388, 2.749, 20.288], [1.195, 4.399, 22.141], [1.521, 6.146, 23.959], [3.964, 6.149, 23.895], [2.74, 10.041, 19.012], [6.769, 9.649, 23.946], [6.058, 8.026, 18.396], [8.091, 1.072, 14.848], [9.166, 4.404, 21.936], [3.917, 4.402, 21.938], [9.21, 6.148, 23.9], [7.87, 2.562, 19.825], [1.197, 7.893, 22.139], [10.237, 8.179, 16.178], [5.33, 9.649, 22.422], [8.84, 5.11, 16.66], [0.249, 9.862, 20.183], [6.446, 7.9, 22.129], [6.564, 9.119, 12.264], [4.058, 9.193, 16.077], [0.805, 8.407, 17.933], [3.077, 7.402, 16.064], [1.022, 2.984, 16.624], [10.193, 4.613, 18.265], [7.193, 1.053, 12.46], [9.161, 1.006, 13.062], [0.168, 1.276, 14.433], [2.071, 7.79, 19.909], [9.056, 7.124, 17.711], [6.964, 5.704, 15.786], [9.053, 3.424, 15.784], [3.439, 10.078, 14.419], [8.025, 1.26, 17.575], [6.952, 8.31, 14.588], [3.249, 6.953, 17.956], [6.377, 1.882, 14.208], [1.454, 2.514, 13.113], [4.43, 6.315, 15.226], [6.587, 2.612, 18.164], [1.189, 5.767, 16.418], [6.582, 9.878, 16.707]]}, "structure_after_r2SCAN": {"cell_angstrom": [10.5, 10.5, 29.0], "elements": "O O O O O Si Si O O O O O O O Si O O Si O O O Si Si Si Si O O Si O O O Si O Si O O O O O O O Si O O O Si O Si O O Si Si O O Si O Si O O Si Si O O O Si O Si O O Si O Si O O O O Hf Hf O Hf Hf O O O O O O O O Hf O O Hf Hf O Hf O Hf Hf O O O Hf O Hf Hf O Hf O Hf O O O O Hf O Hf Hf O Hf O Hf O Hf O O O O O O O O O O O O O O O Hf Hf Hf O O La O O Sn O O O Sn O O O O O Sn O O O Sn Sn O Sn O La", "tags": "00010000110000011110000101110100111110010010011010111110110100111001111021121221221111122221212221111121122211212212122211121112221211222121211211111111111111111111111", "positions_angstrom": [[8.595, 2.858, 5.041], [7.49, 2.323, 7.352], [4.572, 2.184, 7.636], [2.084, 6.614, 11.654], [8.938, 7.068, 8.293], [7.246, 3.088, 5.942], [4.482, 1.883, 6.047], [7.182, 4.684, 6.225], [5.96, 3.54, 13.708], [5.057, 0.009, 9.274], [0.291, 10.341, 7.706], [3.583, 8.041, 5.59], [9.866, 8.601, 6.0], [5.073, 6.066, 6.154], [10.054, 2.414, 5.644], [10.323, 4.714, 11.384], [10.53, 1.843, 11.661], [4.018, 3.882, 10.865], [2.819, 3.4, 11.798], [5.875, 2.416, 5.363], [7.478, 7.368, 6.191], [3.532, 6.531, 6.194], [8.811, 2.454, 8.274], [2.598, 8.171, 11.708], [6.568, 6.095, 6.728], [8.868, 3.622, 9.365], [4.808, 2.602, 10.213], [6.506, 4.515, 12.497], [2.935, 6.519, 7.714], [3.441, 4.81, 9.676], [10.207, 0.818, 5.306], [3.209, 9.513, 6.177], [3.209, 3.881, 15.705], [10.301, 8.795, 11.414], [1.29, 9.106, 11.996], [5.521, -0.085, 13.897], [8.936, 1.115, 9.173], [2.65, 5.409, 5.38], [6.499, 6.269, 8.349], [5.237, 4.752, 11.538], [4.184, 0.282, 5.802], [2.167, 3.931, 5.921], [1.027, 5.827, 9.402], [8.343, 9.506, 7.818], [10.048, 2.59, 7.254], [7.654, 6.872, 9.349], [7.028, 5.945, 13.104], [9.527, 10.202, 8.716], [8.057, 5.753, 10.426], [0.786, 3.398, 5.217], [1.612, 3.863, 15.57], [1.576, 8.588, 18.988], [10.136, 9.452, 9.981], [2.873, 0.874, 9.403], [0.689, 6.034, 10.969], [2.064, 4.099, 7.555], [4.386, 1.531, 9.107], [3.734, 8.484, 12.828], [1.741, 9.798, 5.582], [8.83, 4.396, 10.765], [8.673, 8.107, 7.024], [3.147, 9.31, 7.779], [10.128, 7.218, 11.264], [9.186, 9.368, 12.432], [3.521, 9.856, 9.227], [3.262, 2.797, 5.516], [2.335, 5.307, 8.626], [7.165, 8.112, 10.253], [3.23, 8.688, 10.297], [7.466, 6.427, 14.616], [7.829, 3.751, 11.893], [0.245, 10.005, 6.116], [4.052, 2.039, 23.582], [5.277, 2.077, 19.972], [2.893, 1.86, 19.204], [1.611, 2.038, 23.642], [9.22, 0.364, 19.34], [2.76, 3.788, 23.216], [9.26, 7.287, 21.628], [5.138, 4.216, 15.758], [0.172, 5.537, 22.118], [9.301, 9.043, 23.578], [7.678, 5.354, 19.967], [4.918, 5.461, 19.976], [2.259, 4.27, 18.775], [5.093, 9.028, 20.005], [0.147, 0.712, 17.882], [9.3, 2.042, 23.58], [6.859, 2.04, 23.635], [2.759, 0.287, 23.216], [6.54, 0.29, 21.817], [1.615, 7.71, 14.901], [8.006, 3.789, 23.209], [4.072, 3.676, 19.48], [1.61, 9.036, 23.641], [0.173, 2.039, 22.112], [9.263, 0.296, 21.624], [1.176, 2.416, 18.427], [4.215, 0.276, 19.468], [7.733, 3.776, 17.794], [5.103, 3.609, 17.749], [1.141, 3.812, 14.04], [2.759, 7.286, 23.218], [8.244, 9.166, 19.098], [1.036, 5.798, 18.41], [5.421, 5.54, 22.108], [6.536, 3.79, 21.818], [8.007, 7.289, 23.21], [10.364, 5.634, 19.985], [9.827, 1.076, 15.982], [4.012, 0.29, 21.63], [3.069, 1.16, 13.445], [6.86, 5.54, 23.633], [4.053, 9.042, 23.587], [8.33, 7.093, 19.408], [4.011, 7.294, 21.631], [4.503, 7.22, 19.248], [8.009, 0.29, 23.207], [1.288, 0.289, 21.826], [0.175, 9.037, 22.111], [9.575, 9.347, 15.962], [8.831, 3.807, 19.623], [5.502, 0.394, 17.912], [5.422, 2.039, 22.109], [9.095, 6.309, 14.92], [6.027, 2.272, 15.835], [10.458, 2.136, 20.008], [1.286, 3.79, 21.83], [1.612, 5.537, 23.648], [4.055, 5.54, 23.584], [2.752, 9.628, 18.706], [6.86, 9.04, 23.636], [6.498, 7.358, 18.434], [8.232, 0.679, 14.618], [9.257, 3.796, 21.625], [4.008, 3.794, 21.628], [9.301, 5.539, 23.589], [7.904, 1.937, 19.59], [1.288, 7.284, 21.829], [10.392, 7.639, 15.915], [5.421, 9.04, 22.112], [8.956, 4.618, 16.46], [0.344, 9.154, 19.888], [6.537, 7.291, 21.819], [6.727, 8.867, 12.315], [4.016, 8.991, 15.802], [1.009, 7.863, 17.609], [3.348, 7.109, 15.638], [1.166, 2.481, 16.363], [10.225, 3.977, 18.094], [7.337, 0.963, 12.245], [9.269, 0.863, 12.823], [0.325, 0.942, 14.147], [2.28, 7.184, 19.507], [9.33, 6.557, 17.628], [7.02, 5.291, 15.717], [9.176, 2.961, 15.542], [3.619, 9.992, 14.187], [8.164, 0.788, 17.342], [7.017, 7.96, 14.708], [3.745, 6.562, 17.477], [6.551, 1.597, 14.042], [1.541, 2.291, 12.872], [4.633, 5.953, 14.783], [6.613, 2.088, 17.896], [0.937, 5.225, 16.27], [6.97, 9.206, 16.917]]}, "run_times": ["melt and quench of 2 cells with the learned potential PET-MAD, 64 runs (167 atoms): 2,199 to 6,487 s each on 4 vCPUs (AMD EPYC, Intel Xeon).", "r²SCAN relaxation, 127 runs (167 atoms): 126 to 1,233 s each on 16 vCPUs (AMD EPYC, Intel Xeon).", "HSE06 single point, 4 runs (167 atoms): 661 to 1,401 s each on 16 vCPUs (AMD EPYC, Intel Xeon)."]}